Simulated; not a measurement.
{"material": "amorphous Zr₀.₈Mg₀.₂O₁.₈ on monolayer MoS₂", "family": "amorphous insulators on monolayer channels", "design": {"channel": "MoS2", "host": "Zr", "guest": "Mg", "share": 0.2, "nitrogen": 0}, "what": "one cell of amorphous Zr₀.₈Mg₀.₂O₁.₈", "formula": "Mg7Zr28O63", "method": "Quenched from the melt with the learned potential PET-MAD, which also gave the vibrations, and relaxed with its cell in r²SCAN (our DFT code). The gap with vibrations is from one snapshot, so its difference from the gap at rest is noisy. A gap is at Γ. It passes over one filled level for every 20 anions, and up to as many empty ones that are spread over fewer than ten atoms. The optical permittivity is from r²SCAN in VASP.", "check_against_measurements": {"summary": "This method failed its check, against 20 barriers for holes by photoemission on MoS₂ and WS₂ of one or more layers. A change of insulator was 1.31 eV off (root mean square), where 0.5 was allowed and predicting no change gives 1.28. The values were 1.0 eV off, and the worst, one each of TiO₂ and ZnO, 2.5 eV. Three changes of channel on silica were 0.95 eV off, against 0.57. Six conduction edges by internal photoemission were from 0.4 eV too low to 1.4 eV too high. These figures are from before hydrogen was tethered to the anions in the melt. The channel's gap, which the barrier for electrons subtracts, is unchecked, as are the density, the permittivity and the bonds.", "properties": {}}, "caveats": ["By our own rule, a cell is partly crystallised if its cations' strongest Bragg peak is over half a perfect crystal's. Glassy ones have 0.15 to 0.4 of it, and some lie between.", "The hybrid's gaps of these glasses can miss those of real films by about 2 eV either way. Silica's is 9.9 eV against a measured 8.9 (Afanas'ev and Stesmans, 2000)."], "quench_ps": 14.1, "partly_crystallised": false, "density_g_cm3": 5.066, "optical_permittivity_zz": 4.328, "gap_ev": {"r2scan": 4.085, "hse06": 5.145, "dielectric_dependent_pbe0": 5.735, "dielectric_dependent_pbe0_with_vibrations": 5.481}, "cations": {"Mg": {"anions_around": 4.857, "median_bond_angstrom": 2.035}, "Zr": {"anions_around": 6.571, "median_bond_angstrom": 2.134}}, "largest_force_left_ev_angstrom": 0.02, "structure_from_learned_potential": {"lattice_angstrom": [[10.705, 0.0, 0.0], [0.0, 10.705, 0.0], [0.0, 0.0, 10.705]], "sites_fractional": [["O", 0.9179, 0.9403, 0.9252], ["Zr", 0.4832, 0.0017, 0.2609], ["O", 0.1589, 0.0171, 0.954], ["O", 0.6196, 0.2768, 0.9313], ["Zr", 0.4997, 0.4392, 0.9999], ["Zr", 0.1998, 0.1716, 0.2882], ["O", 0.5774, 0.7686, 0.6514], ["Zr", 0.2385, 0.6436, 0.7997], ["O", 0.6959, 0.9768, 0.6209], ["O", 0.2017, 0.9301, 0.701], ["Zr", 0.6972, 0.1075, 0.4803], ["O", 0.0718, 0.661, 0.7007], ["O", 0.8479, 0.1121, 0.1197], ["O", 0.0334, 0.1313, 0.687], ["O", 0.4056, 0.0593, 0.8483], ["Zr", 0.4368, 0.4065, 0.2847], ["Zr", 0.762, 0.9627, 0.0419], ["Zr", 0.2013, 0.8756, 0.0792], ["O", 0.6986, 0.4814, 0.6378], ["Zr", 0.5352, 0.9444, 0.7487], ["O", 0.2915, 0.2305, 0.6673], ["O", 0.3351, 0.041, 0.3815], ["Zr", 0.8257, 0.5143, 0.9882], ["Mg", 0.9442, 0.6954, 0.1701], ["O", 0.8039, 0.6857, 0.762], ["O", 0.3396, 0.79, 0.4707], ["O", 0.5535, 0.4736, 0.4188], ["O", 0.3371, 0.5659, 0.362], ["O", 0.5123, 0.8009, 0.8743], ["Zr", 0.2341, 0.9296, 0.518], ["O", 0.887, 0.1786, 0.8857], ["O", 0.5708, 0.2171, 0.6228], ["Mg", 0.0448, 0.6574, 0.5042], ["O", 0.6645, 0.8081, 0.0904], ["O", 0.6018, 0.0732, 0.1093], ["O", 0.6512, 0.5527, 0.9367], ["O", 0.8016, 0.6096, 0.265], ["O", 0.3892, 0.9319, 0.0901], ["O", 0.5153, 0.5666, 0.1477], ["Zr", 0.7033, 0.7893, 0.2867], ["Zr", 0.4542, 0.6549, 0.4828], ["Zr", 0.2028, 0.5988, 0.2276], ["Mg", 0.7103, 0.2405, 0.1015], ["O", 0.06, 0.5548, 0.3508], ["O", 0.0801, 0.2984, 0.3728], ["O", 0.8428, 0.3614, 0.3969], ["Zr", 0.9795, 0.9421, 0.3433], ["O", 0.5047, 0.8056, 0.2641], ["Zr", 0.4825, 0.7382, 0.0697], ["Zr", 0.5545, 0.6274, 0.7809], ["O", 0.0997, 0.7758, 0.2083], ["O", 0.1125, 0.0739, 0.4402], ["O", 0.1231, 0.2431, 0.8976], ["O", 0.9965, 0.3846, 0.6244], ["O", 0.1015, 0.0209, 0.1917], ["O", 0.0526, 0.5182, 0.1144], ["O", 0.3002, 0.7133, 0.1124], ["Zr", 0.6674, 0.3279, 0.744], ["Mg", 0.1871, 0.379, 0.015], ["O", 0.3854, 0.6141, 0.6641], ["O", 0.3263, 0.2911, 0.3901], ["O", 0.8294, 0.3824, 0.1201], ["Mg", 0.9924, 0.3012, 0.7877], ["O", 0.5496, 0.1734, 0.3814], ["O", 0.0871, 0.2672, 0.1428], ["O", 0.839, 0.8417, 0.426], ["O", 0.8646, 0.8707, 0.1943], ["Mg", 0.3313, 0.3683, 0.7768], ["Zr", 0.4123, 0.1796, 0.5242], ["O", 0.4228, 0.0047, 0.6011], ["O", 0.9141, 0.885, 0.6825], ["O", 0.5434, 0.323, 0.1496], ["O", 0.9057, 0.6815, 0.9905], ["O", 0.8682, 0.6217, 0.5298], ["Zr", 0.9827, 0.2323, 0.5219], ["O", 0.8568, 0.4218, 0.8339], ["Zr", 0.8505, 0.0509, 0.7531], ["O", 0.8737, 0.0971, 0.4149], ["Zr", 0.2101, 0.0954, 0.7847], ["O", 0.2967, 0.4437, 0.1531], ["O", 0.5063, 0.4296, 0.7816], ["O", 0.3519, 0.1528, 0.167], ["O", 0.6444, 0.6946, 0.447], ["O", 0.1986, 0.4775, 0.8462], ["Zr", 0.9759, 0.4044, 0.254], ["Zr", 0.9677, 0.7736, 0.832], ["Zr", 0.7409, 0.5153, 0.4307], ["Zr", 0.017, 0.1313, 0.0246], ["O", 0.6835, 0.0064, 0.8596], ["Mg", 0.8863, 0.5251, 0.6832], ["O", 0.4101, 0.6027, 0.918], ["O", 0.0852, 0.8302, 0.4557], ["O", 0.6512, 0.9679, 0.3505], ["O", 0.3637, 0.3067, 0.9503], ["Zr", 0.768, 0.7824, 0.5933], ["O", 0.804, 0.2042, 0.6347], ["Zr", 0.4534, 0.1473, 0.0086], ["O", 0.1496, 0.7653, 0.9186]]}, "structure_after_r2scan": {"lattice_angstrom": [[10.715, 0.149, -0.094], [0.149, 10.724, -0.332], [-0.094, -0.332, 10.66]], "sites_fractional": [["O", 0.9142, 0.9343, 0.9206], ["Zr", 0.491, 0.0245, 0.2583], ["O", 0.152, 0.021, 0.9534], ["O", 0.6083, 0.276, 0.9428], ["Zr", 0.4905, 0.4559, 0.0189], ["Zr", 0.2009, 0.1669, 0.2982], ["O", 0.5747, 0.7556, 0.6396], ["Zr", 0.2392, 0.641, 0.8026], ["O", 0.6923, 0.97, 0.6153], ["O", 0.2157, 0.9183, 0.6912], ["Zr", 0.6952, 0.109, 0.4896], ["O", 0.0745, 0.6588, 0.6974], ["O", 0.854, 0.1183, 0.1243], ["O", 0.0296, 0.1171, 0.6907], ["O", 0.4039, 0.0587, 0.8445], ["Zr", 0.4336, 0.3735, 0.2991], ["Zr", 0.7673, 0.9698, 0.0406], ["Zr", 0.1973, 0.8827, 0.0822], ["O", 0.6643, 0.487, 0.6653], ["Zr", 0.5346, 0.939, 0.7453], ["O", 0.2793, 0.2148, 0.6744], ["O", 0.3375, 0.0367, 0.3771], ["Zr", 0.8159, 0.5159, 0.9963], ["Mg", 0.9608, 0.6953, 0.1551], ["O", 0.8022, 0.683, 0.7491], ["O", 0.3344, 0.7658, 0.4267], ["O", 0.5598, 0.4703, 0.4177], ["O", 0.3387, 0.5338, 0.3785], ["O", 0.5139, 0.8032, 0.8652], ["Zr", 0.2443, 0.9147, 0.5061], ["O", 0.8849, 0.1742, 0.8904], ["O", 0.5635, 0.2062, 0.639], ["Mg", 0.0327, 0.6565, 0.5118], ["O", 0.6684, 0.8188, 0.0743], ["O", 0.6058, 0.0865, 0.1102], ["O", 0.644, 0.5411, 0.9305], ["O", 0.8083, 0.6096, 0.2241], ["O", 0.3788, 0.9583, 0.0841], ["O", 0.5397, 0.6061, 0.141], ["Zr", 0.7014, 0.7982, 0.2695], ["Zr", 0.4585, 0.6432, 0.4846], ["Zr", 0.2235, 0.6146, 0.2475], ["Mg", 0.7202, 0.252, 0.1073], ["O", 0.0756, 0.5567, 0.3606], ["O", 0.0725, 0.2863, 0.3821], ["O", 0.8403, 0.3705, 0.3623], ["Zr", 0.9824, 0.9291, 0.3451], ["O", 0.5102, 0.8373, 0.2474], ["Zr", 0.4812, 0.7594, 0.0599], ["Zr", 0.549, 0.6164, 0.776], ["O", 0.1001, 0.79, 0.2207], ["O", 0.1173, 0.061, 0.443], ["O", 0.1178, 0.25, 0.9019], ["O", 0.9823, 0.3733, 0.6297], ["O", 0.0997, 0.0296, 0.19], ["O", 0.0842, 0.5285, 0.1285], ["O", 0.3047, 0.7313, 0.128], ["Zr", 0.652, 0.3317, 0.7633], ["Mg", 0.1912, 0.3914, 0.0246], ["O", 0.381, 0.6189, 0.6617], ["O", 0.3162, 0.2846, 0.4164], ["O", 0.8647, 0.3749, 0.1028], ["Mg", 0.9783, 0.2979, 0.7946], ["O", 0.545, 0.1856, 0.392], ["O", 0.1123, 0.2753, 0.1521], ["O", 0.8422, 0.8272, 0.4171], ["O", 0.867, 0.872, 0.1878], ["Mg", 0.3168, 0.3531, 0.7917], ["Zr", 0.406, 0.1701, 0.5377], ["O", 0.4251, 0.9898, 0.5903], ["O", 0.9086, 0.8739, 0.6767], ["O", 0.5731, 0.3587, 0.1694], ["O", 0.9151, 0.6652, 0.9781], ["O", 0.8497, 0.6011, 0.5144], ["Zr", 0.986, 0.2142, 0.5297], ["O", 0.8384, 0.4165, 0.8341], ["Zr", 0.8456, 0.0432, 0.7536], ["O", 0.8728, 0.0909, 0.4238], ["Zr", 0.2021, 0.0829, 0.786], ["O", 0.3297, 0.4611, 0.1524], ["O", 0.4828, 0.4236, 0.7943], ["O", 0.3732, 0.1872, 0.1886], ["O", 0.6374, 0.6987, 0.4192], ["O", 0.1984, 0.4812, 0.8536], ["Zr", 0.997, 0.409, 0.2585], ["Zr", 0.9629, 0.7643, 0.8246], ["Zr", 0.7344, 0.5211, 0.3744], ["Zr", 0.0188, 0.1458, 0.0306], ["O", 0.681, 0.0066, 0.8576], ["Mg", 0.854, 0.5081, 0.6726], ["O", 0.4054, 0.6161, 0.9232], ["O", 0.0843, 0.8234, 0.4646], ["O", 0.6618, 0.98, 0.3444], ["O", 0.3599, 0.3071, 0.9643], ["Zr", 0.7612, 0.7735, 0.5819], ["O", 0.8005, 0.2001, 0.642], ["Zr", 0.4546, 0.1519, 0.0058], ["O", 0.147, 0.7688, 0.9221]]}, "run_times": ["r²SCAN and HSE06 on the channel in our DFT code, 2 runs (3 to 12 atoms): 8 to 30 s each on 16 vCPUs (AMD EPYC, Intel Xeon).", "melt, quench and vibrations of the glass with PET-MAD, 6 runs (98 atoms): 1,348 to 2,539 s each on 4 vCPUs (AMD EPYC).", "r²SCAN relaxation of the glass in our DFT code, 6 runs (98 atoms): 128 to 372 s each on 16 vCPUs (AMD EPYC, Intel Xeon).", "levels of the glass in our DFT code, once with HSE06 and twice with dielectric-dependent PBE0, 6 runs (98 atoms): 221 to 658 s each on 16 vCPUs (AMD EPYC, Intel Xeon).", "melt and quench of the film with PET-MAD, 16 runs (124 atoms): 1,217 to 3,455 s each on 4 vCPUs (AMD EPYC, Intel Xeon).", "relaxation of the sheet on the film with PET-MAD and D3, 16 runs (160 atoms): 345 to 771 s each on 4 vCPUs (AMD EPYC, Intel Xeon).", "r²SCAN+rVV10 relaxation of the stack in our DFT code, 16 runs (160 atoms): 58 to 186 s each on 16 vCPUs (AMD EPYC, Intel Xeon)."]}